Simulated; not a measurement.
{"formula": "Bi6IrO12", "space_group": "R-3", "property": "refractive index and optical absorption", "method": {"name": "r²SCAN by independent particles, moved to HSE06's gap, without excitons, local fields, phonons or spin–orbit coupling", "program": "dft", "known_error": "We have no test on magnets, and in our tests on 54 other crystals with direct gaps over 1.2 eV, it missed the refractive index measured below the gap by 3% on average."}, "notes": ["Spin–orbit coupling, which is left out, may change the gap and this spectrum.", "The onsets share the error of HSE06's gap. In our one test on a magnet of a 4d or 5d metal HSE06's gap was about 2 eV wider than the measured one, and in 44 magnetic insulators of 3d metals it missed by 0.7 eV on average.", "The remaining notes are on the crystal's structure and ground state.", "The ground state's band edges weren't searched for again with spin–orbit coupling, so its gap with that may be too wide. The ground state's two gaps alone don't show whether spin–orbit coupling has inverted the bands.", "With spin–orbit coupling a gap in r²SCAN is usually too narrow, unless the bands are inverted, so it needn't be nearer the real one than the gap without.", "The magnetic orders were compared without spin–orbit coupling, which is strong on Ir, and can change which is lowest.", "r²SCAN can choose the wrong magnetic order, or give one to a crystal that really has none."], "caution": "The crystal's structure or ground state is in some doubt; see the notes after the results.", "structure": {"cell": {"a": 10.344, "c": 9.329}, "sites": [["Bi", "18f", 0.0484, 0.2416, 0.6583], ["Ir", "3a", 0, 0, 0], ["O", "18f", 0.0399, 0.2027, 0.3888], ["O", "18f", 0.0452, 0.1748, 0.8856]], "relaxed_in": "r²SCAN", "starting_structure": "a calculated one from the Alexandria database"}, "values": {"refractive_index_at_long_wavelengths": 2.9, "electronic_permittivity": 8.43, "refractive_index_at_589_nm": 2.43, "refractive_index_at_589_nm_by_polarisation": {"across c": 2.67, "along c": 1.9}, "birefringence_at_long_wavelengths": 0.147, "birefringence_at_589_nm": 0.769, "abbe_number": null, "onset_of_direct_absorption_at_1_per_μm_eV": 1.57, "onset_above_band_gap_eV": 0.09, "onset_of_direct_absorption_at_10_per_μm_eV": 1.6, "direct_absorption_at_589_nm_per_μm": 13, "efficiency_of_an_ideal_solar_cell_0.5_μm_thick_by_direct_absorption_percent": 28.9}, "ground_state": {"method": "r²SCAN", "program": "dft", "energy_above_hull_meV_per_atom": 17, "magnetic_order": "antiferromagnetic"}, "notes_on_the_results": {"notes": ["Every transition is moved up by 0.86 eV, which makes the least direct gap 1.57 eV, as in HSE06. The band gap in HSE06 is 1.48 eV, and without phonons nothing is absorbed between the two.", "The transition across r²SCAN's least direct gap is weak: its Kane energy 2|p|²/m is 0.14 eV, as a mean over polarisations (0.20 across c and 0.02 along c). The first transition at that point whose mean Kane energy is 1 eV or more lies 2.93 eV higher. But absorption is strong just above that gap, so the transition across the least direct gap doesn't describe the edge.", "The polarisations' onsets lie close together: their spread, from where one reaches 1 per μm to where all do, is 0.01 eV.", "Up to 9 eV, the mean ε₂, smoothed, has peaks of 10 at 1.8 eV, 8.4 at 2.5 eV, 3.0 at 3.6 eV and 7.8 at 6.0 eV.", "Light of 589 nm lies above the direct gap, so the index there is the real part of a complex one, which we haven't tested and which can change fast with the wavelength. The mean index doesn't rise from 656 nm to 486, where it is 2.60 and 2.12, so it has no Abbe number.", "Sunlight (AM1.5G) offers 29.7 mA/cm² above the band gap of 1.48 eV, of which a film 500 nm thick on a mirror, with no reflection at its front, absorbs 26.6 by direct transitions. With only the radiative loss of a perfect absorber with that gap, a film's efficiency would be 28.9%. That is as uncertain as the absorption near the edge.", "The shift exceeds the gap that it corrects, so the strength of the absorption near the edge is uncertain. Where that absorption is strong, the index is uncertain too, even at long wavelengths. In a magnet one shift for all transitions is crude, and those within an ion's own shell, which colour many such crystals, are missing. With Bi, spin–orbit coupling could lower the edge by as much as 1.2 eV. If p, d or f levels of Bi and Ir form a band edge, spin–orbit coupling mixes them, which can brighten a weak or forbidden transition, though not one that parity forbids.", "The remaining notes are on the crystal's structure and ground state.", "Without a U, the gap in r²SCAN of a compound with moments on an open d shell can be several times too narrow."]}, "run_times": {"this_property": ["HSE06 single point with band energies (38 atoms, 3×3×3 k-mesh, bands at 4 k-points, spin-polarised): 91 s on 32 vCPUs (AMD EPYC).", "r²SCAN single point with independent-particle optics, 2 runs (38 atoms, 81 k-points, spin-polarised): 34 s (1 k-point for the optics, 60 empty bands) and 24 min (130 empty bands) on 16 vCPUs (AMD EPYC).", "Together these used 7.3 vCPU-hours."]}}